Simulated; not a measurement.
{"formula": "Hf3ZrMn8", "space_group": "R3m", "property": "orbital make-up of the electronic states", "method": {"name": "r²SCAN, with Löwdin's projections of the states", "program": "our DFT code", "known_error": "In our tests on 61 crystals, our DFT code and VASP agreed within 0.05 eV on a centre and 1 point on a share nine times in ten, but another choice of orbitals often changes a share by 10 to 60% of itself, and typically moves a centre by 0.1 eV, or by 0.3 for an early metal's d and 0.7 for a metal's p."}, "notes": ["Our DFT code projects the states on free atoms' orbitals, made orthogonal by Löwdin's method, and our own script averages over energy, so counts and shares are approximate.", "A shell's centre is the mean energy of the middle 80% of its filled states, over all its element's atoms, and its marks are the means around their 10% and 90% points. Its count includes its share of the bonds, so a formally empty shell has one too.", "Energies are from the Fermi level, and states are counted down to −12 eV, or −17 for Hf 5d and Zr 4d. A shell may have gaps between its marks, so its centre is a mean and needn't be a level. Weight in a distant band can pull a mark far out, and the centre too.", "Densities of states are of both spins, and are converged to about 5%, except beside narrow peaks and in dips. Those at the Fermi level are averaged over about 0.1 eV, so beside a steep edge they take in its tail.", "The rest of the states lies in shells that aren't named, such as most elements' outer s, or in no orbital, as between the atoms. Most metals' empty p shells aren't projected on, so their neighbours' counts and shares take in part of that weight.", "These states are calculated without spin–orbit coupling, which would split Hf 5d.", "The remaining notes are on the crystal's structure and ground state.", "A non-collinear magnetic order, of which none was calculated, may be lower.", "r²SCAN can give a metal moments that are too large, or that the real one lacks, and can choose the wrong order.", "r²SCAN's large moments on Mn made several metals' volumes over 5% too large in our tests."], "caution": "The crystal's structure or ground state is in some doubt; see the notes after the results.", "values": {"filled_shells": {"Hf 5d": {"electrons_per_atom": 3.2, "centre_eV": -1.96, "lower_mark_eV": -4.3, "upper_mark_eV": -0.4}, "Zr 4d": {"electrons_per_atom": 3.3, "centre_eV": -1.88, "lower_mark_eV": -4.2, "upper_mark_eV": -0.4}, "Mn 3d": {"electrons_per_atom": 5.7, "centre_eV": -2.81, "lower_mark_eV": -4.1, "upper_mark_eV": -0.9}}, "states_at_the_fermi_level_per_eV_per_atom": 0.61, "mean_states_per_eV_per_atom_in_ranges_from_the_fermi_level": {"−1.5 to 0 eV": 0.96, "−0.3 to 0 eV": 0.69, "0 to 0.3 eV": 0.78, "0 to 1.5 eV": 1.17}, "shares_at_the_fermi_level_percent": {"Mn 3d": 48, "Hf 5d": 26, "Zr 4d": 10, "the rest": 16}, "states_at_the_fermi_level_per_eV_per_atom_of_its_element": {"Hf 5d": 0.64, "Zr 4d": 0.7, "Mn 3d": 0.44}}, "structure": {"cell": {"a": 5.139, "c": 25.083}, "sites": [["Hf", "3a", 0, 0, 0], ["Hf", "3a", 0, 0, 0.1234], ["Hf", "3a", 0, 0, 0.4993], ["Zr", "3a", 0, 0, 0.6233], ["Mn", "3a", 0, 0, 0.3117], ["Mn", "3a", 0, 0, 0.8115], ["Mn", "9b", 0.1664, 0.8336, 0.3952], ["Mn", "9b", 0.1667, 0.8333, 0.8944]], "relaxed_in": "r²SCAN", "starting_structure": "a calculated one from the Alexandria database"}, "ground_state": {"method": "r²SCAN", "program": "our DFT code", "energy_above_hull_meV_per_atom": 37, "magnetic_order": "ferrimagnetic", "kind_of_order_is_decided_in_this_method": false}, "notes_on_the_results": {"notes": ["Within 1.5 eV of the Fermi level the density of states, per eV and atom and averaged over about 0.1 eV, is highest (1.54) at +0.80 eV. Within 1.5 eV of the Fermi level it is lowest (0.61) at −0.05 eV.", "The remaining notes are on the crystal's structure and ground state.", "The magnetic order is undecided, since the lowest states are too close to rank with confidence.", "In its magnetic order, a distortion strains the crystal by up to 1.0% and shifts atoms by up to 0.08 Å, which is averaged out in the structure that is given."]}, "run_times": {"this_property": ["Our DFT code, r²SCAN single point with density of states (12 atoms, 360 k-points, 1,920-point k-mesh for the density of states, spin-polarised): 11 min on 16 vCPUs (AMD EPYC)."]}}